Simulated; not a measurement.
{"formula": "C4H6CuN6S2", "space_group": "P2_1/c", "property": "relaxed structure and formation energy", "method": {"name": "r²SCAN+rVV10", "program": "dft", "known_error": "On molecular and organic crystals with hydrogen in our tests, none with a Hubbard U, it put 14 formation energies 0.1 eV per atom below their measured enthalpies, and made volumes 5% too small, on average. Its competing phases and elements may have used any of our builds. Put on one zero, their energies agreed within 0.13 meV per atom in nine of ten, but about one magnetic run in fifty ended in another state."}, "notes": ["The hull is built from a list of measured and predicted phases of these elements, in the same method. Most of those were relaxed by a learned potential and then loosely by DFT, which in a few left the potential's cell as it was.", "In our tests the cohesive energies of 22 transition metals missed by 0.4 eV per atom on average, and a compound carries its elements' errors in proportion.", "The formation energy leaves out zero-point energy, which matters with so much hydrogen, and in our tests those of compounds rich in N–H bonds lay 0.06 to 0.19 eV per atom below their measured enthalpies.", "An organic compound can lie far above the hull and still keep, since its bonds change only over high barriers.", "The groups are judged by their atoms' distances, and leave out bonds to metals.", "A label such as C1 counts that element's sites, in the structure's order.", "The formation energy is relative to fcc Cu, graphite, N₂ molecules, H₂ molecules and orthorhombic S₈.", "Our list of phases has no other structure of this formula, so none was compared.", "Its gap is called direct or indirect in the zone of the magnetic cell, which is twice as large as the crystal's primitive cell and folds its bands.", "Without a U, the gap in r²SCAN+rVV10 of a compound with moments on an open d shell can be several times too narrow.", "r²SCAN+rVV10 can choose the wrong magnetic order, or give one to a crystal that really has none."], "values": {"formation_energy_eV_per_atom": 0.013, "energy_above_hull_meV_per_atom": 229, "cohesive_energy_eV_per_atom": 4.4, "band_gap_eV": 1.07, "gap_is_direct": false, "least_direct_gap_eV": 1.09, "density_g_per_cm3": 2.15, "volume_Å3_per_atom": 10.79, "magnetic_order": "antiferromagnetic", "kind_of_order_is_decided_in_this_method": true, "net_moment_μB_per_formula_unit": 0.0, "covalent_groups_of_non_metals_per_formula_unit": {"C4H6N6S2": 1}, "dimensions_of_bonding": 1, "is_polar": false, "nearest_neighbours_Å": {"N–H": 1.01, "C–H": 1.09, "C–N": 1.3, "C–S": 1.74, "Cu–N": 1.97}, "neighbours": {"Cu": "2 N at 1.97 Å (81° apart) and 3 S (1 at 2.25, 1 at 2.27 and 1 at 2.80 Å) [distorted CuN₂S₃ square pyramid]", "C1 and C2": "2 N at 1.33 to 1.35 Å (117 to 118° apart) and 1 S at 1.74 to 1.75 Å", "C3 and C4": "1 H at 1.09 Å, 1 N at 1.30 to 1.31 Å and 1 C at 1.43 Å (N–C–C 115 to 116°)", "N1 and N2": "2 H at 1.01 to 1.03 Å (116 to 118° apart) and 1 C at 1.33 to 1.35 Å", "N3 and N4": "1 C at 1.33 to 1.34 Å and 1 N at 1.33 to 1.34 Å (C–N–N 112 to 113°)", "N5 and N6": "1 C at 1.30 to 1.31 Å, 1 N at 1.33 to 1.34 Å (C–N–N 122 to 123°) and 1 Cu at 1.97 Å", "H1": "1 N at 1.01 Å, facing 1 N at 2.61 Å (N–H···N 163°)", "H2": "1 N at 1.01 Å, facing 1 S at 2.43 Å (N–H···S 155°)", "H3 and H4": "1 C at 1.09 Å", "H5 and H6": "1 N at 1.03 Å, facing 1 N at 1.89 to 1.97 Å (N–H···N 178 to 179°)", "S1": "1 C at 1.74 Å and 1 Cu at 2.25 Å (C–S–Cu 95°)", "S2": "1 C at 1.75 Å and 2 Cu at 2.27 and 2.80 Å"}, "shortest_distances_of_other_pairs_Å": {"Cu–C": 2.76, "Cu–Cu": 3.84}, "lowest_mixture_of_other_formulas": [{"formula": "C3H6N6", "space_group": "P2_1/c", "share_of_atoms": 0.789, "formation_energy_eV_per_atom": -0.23}, {"formula": "CuS2", "space_group": "Pnnm", "share_of_atoms": 0.158, "formation_energy_eV_per_atom": -0.214, "structure_is_from": "the Materials Project"}, {"formula": "C", "share_of_atoms": 0.053}], "energy_above_that_mixture_meV_per_atom": 229}, "measured": ["The calculation began from the structure of COD 7013411 (doi:10.1039/b307499d).", "Measured: volume 11.22 Å³/atom (150 K, diffraction)."], "structure": {"cell": {"a": 6.69, "b": 3.836, "c": 31.984, "beta": 92.65}, "sites": [["Cu", "4e", 0.243, 0.0101, 0.3747], ["C", "4e", 0.2675, 0.109, 0.7941], ["C", "4e", 0.2643, 0.7404, 0.4618], ["C", "4e", 0.3814, 0.1252, 0.6539], ["C", "4e", 0.3811, 0.2154, 0.1133], ["N", "4e", 0.2254, 0.5579, 0.2576], ["N", "4e", 0.2369, 0.6552, 0.5013], ["N", "4e", 0.438, 0.2158, 0.2981], ["N", "4e", 0.4406, 0.6542, 0.4463], ["N", "4e", 0.4569, 0.0452, 0.3347], ["N", "4e", 0.4582, 0.7333, 0.9075], ["H", "4e", 0.1137, 0.7351, 0.2574], ["H", "4e", 0.1125, 0.7359, 0.5155], ["H", "4e", 0.2532, 0.0724, 0.1001], ["H", "4e", 0.2529, 0.1405, 0.6733], ["H", "4e", 0.3428, 0.613, 0.239], ["H", "4e", 0.3512, 0.5454, 0.5195], ["S", "4e", 0.0709, 0.5534, 0.933], ["S", "4e", 0.0907, 0.0817, 0.8328]], "relaxed_in": "r²SCAN+rVV10", "before_relaxation": {"source": "a measured one from the Crystallography Open Database", "space_group": "P2_1/c", "cell": {"a": 6.703, "b": 3.944, "c": 32.307, "beta": 92.92}, "sites": [["Cu", "4e", 0.2472, 0.0261, 0.3759], ["C", "4e", 0.2683, 0.1178, 0.7948], ["C", "4e", 0.2676, 0.747, 0.4615], ["C", "4e", 0.3813, 0.1219, 0.6535], ["C", "4e", 0.3805, 0.2217, 0.1128], ["N", "4e", 0.2268, 0.5487, 0.259], ["N", "4e", 0.2382, 0.6632, 0.5007], ["N", "4e", 0.4399, 0.2149, 0.2986], ["N", "4e", 0.4424, 0.6591, 0.4467], ["N", "4e", 0.4585, 0.047, 0.3357], ["N", "4e", 0.4597, 0.7275, 0.9075], ["H", "4e", 0.1143, 0.6625, 0.2554], ["H", "4e", 0.125, 0.7161, 0.5118], ["H", "4e", 0.2709, 0.0916, 0.1018], ["H", "4e", 0.2722, 0.142, 0.671], ["H", "4e", 0.3122, 0.5436, 0.2392], ["H", "4e", 0.3318, 0.5549, 0.5155], ["S", "4e", 0.075, 0.5422, 0.9334], ["S", "4e", 0.0891, 0.0955, 0.8326]]}}, "notes_on_the_results": {"notes": ["DFT reaches this structure both by itself and after a learned potential has taken the relaxation's first steps. No distortion of lower symmetry was looked for, except any that an order of spins or orbitals brings, so the crystal may be unstable against one.", "Through its 2 N and 3 S, Cu shares corners with 2 Cu (Cu–S–Cu 98°). That count leaves out C.", "The strongest bonds, judged by their lengths, form chains, and the shortest contact between those is N–H at 1.89 Å. Between atoms other than H it is N–N at 2.92 Å.", "The relaxed crystal is itself among the listed phases, and the Materials Project or the COD lists a sample in its space group."]}, "run_times": {"relaxation_and_ground_state": ["The learned potential PET-MAD, first guess at the structure, which DFT may not use (76 atoms): 33 s on 4 vCPUs (Intel Xeon).", "r²SCAN+rVV10 single point, 19 runs: from 6 s (76 atoms, 24 k-points, light settings) to 98 s (76 atoms, 128 k-points, spin-polarised) on 16 vCPUs, summing to 13 min.", "r²SCAN+rVV10 relaxation, 7 runs (spin-polarised): from 12 s (76 atoms, 18 k-points, 2 steps) to 2.8 min (76 atoms, 56 k-points, 2 steps) on 16 vCPUs, summing to 8.6 min.", "r²SCAN+rVV10 single point with band energies, 2 runs (152 atoms, 28 k-points, spin-polarised): 69 s (bands at 25 k-points) and 75 s (bands at 29 k-points) on 16 vCPUs (AMD EPYC).", "Together these used 6.4 vCPU-hours."]}}